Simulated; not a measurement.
{"formula": "CuS", "space_group": "P6_3/mmc", "property": "pair of antisites", "of": {"defect": "Cu and S on each other's sites", "ends_as": "another defect, in which an exchanged atom lies far from the site that it was given", "charge": 0}, "method": {"name": "r²SCAN supercell, relaxed in a fixed cell", "program": "dft", "known_error": "It wasn't checked against measurement; in our tests larger cells changed it by up to 0.52 eV, and may change it by more where the two atoms aren't neighbours or leave their sites."}, "notes": ["Two nearby atoms of unlike elements, from among Cu and S, were exchanged in a supercell of 84 atoms that repeats every 10.0 Å, and all atoms were relaxed in the fixed cell.", "An element's sites are numbered in the order in which the structure lists them.", "The remaining notes are on the crystal's structure and ground state.", "A real form can lie above another if it is made at high pressure or temperature. DFT can also misrank two forms, as r²SCAN puts rutile above anatase, and hcp Co above bcc."], "caution": "The crystal's structure or ground state is in some doubt; see the notes after the results.", "structure": {"cell": {"a": 3.771, "c": 16.34}, "sites": [["Cu", "2c", "1/3", "2/3", 0.25], ["Cu", "4f", "1/3", "2/3", 0.6071], ["S", "2d", "1/3", "2/3", 0.75], ["S", "4e", 0, 0, 0.0643]], "relaxed_in": "r²SCAN", "starting_structure": "a measured one from the Crystallography Open Database"}, "values": {"energy_to_exchange_two_nearby_atoms_eV": 2.84}, "ground_state": {"method": "r²SCAN", "program": "dft", "energy_above_hull_meV_per_atom": 8, "magnetic_order": "none"}, "notes_on_the_results": {"notes": ["The cheapest pair that stays exchanged is Cu1–S2 (3.73 Å), whose exchange takes 2.84 eV.", "The exchanged S ends 1.8 Å from the site that it was given, so the energy is that of what the swap turns into, and not of a plain pair of antisites. The distances that shorten by 0.4 Å or more, to under 3.6 Å, are 1 Cu–S from 3.73 to 2.10 Å, 1 Cu–S from 3.19 to 2.22 Å, 1 Cu–S from 3.19 to 2.39 Å, 4 Cu–Cu from 3.19 to 2.75 Å, 2 Cu–Cu from 3.77 to 3.36 Å and 1 S–S from 3.73 to 3.32 Å. One S atom moves by 1.8 Å.", "A learned potential (PET-OMat) gave DFT its first guesses. It finds the crystal itself ready to distort, which may be its own error, so it didn't look for other minima, and one may be lower. Also relaxed: Cu1–S1 (4.35 Å), 1.38 eV higher. Cu1–S1 (2.18 Å), Cu2–S2 (2.29 Å) and Cu2–S2 (3.55 Å) don't count, since on relaxing one of the two atoms goes back to its own site. But the exchange of Cu1–S1 (2.18 Å) then leaves another defect, with an atom of Cu 1.5 Å from the nearest Cu site. That takes only about 1.4 eV, on the relaxation's k-points and with no further check, so the crystal may disorder more easily than its swap suggests. A further pair was relaxed only with that potential, which puts Cu2–S1 (2.33 Å) higher, though it can misrank them. The relaxation kept any symmetry that the pair has, which may be all that stops its atoms from going back.", "The remaining notes are on the crystal's structure and ground state.", "The crystal lies 8 meV per atom above another structure of this formula, one from our own calculations in space group R-3m."]}, "run_times": {"this_property": ["The learned potential PET-OMat, relaxations of a supercell with an antisite pair, 2 runs (84 atoms): 1.7 min (4 defect positions) and 1.8 min (2 defect positions) on 16 vCPUs.", "r²SCAN relaxation in a fixed cell, 7 runs (84 atoms, 18 k-points): from 3.7 min (8 steps) to 15 min (21 steps) on 16 vCPUs (Intel Xeon), summing to 52 min.", "r²SCAN single point, 14 runs (84 atoms): from 2.0 min (18 k-points, spin-polarised) to 16 min (144 k-points) on 16 vCPUs, summing to 86 min.", "r²SCAN single point, 2 runs (12 atoms): 14 s (126 k-points) and 59 s (1,008 k-points) on 4 vCPUs (Intel Xeon).", "Together these used 38 vCPU-hours.", "Its runs, timed or not, include those on the perfect crystal."]}}